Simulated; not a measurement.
{"formula": "Hf3TiO8", "space_group": "I-42m", "property": "Seebeck coefficient against doping and temperature", "of": {"carriers": "electrons"}, "method": {"name": "Boltzmann equation at a constant relaxation time, on HSE06's bands with spin–orbit coupling, as our own script fitted them to its levels and r²SCAN's", "program": "The DFT code and BoltzTraP2 26.3.1"}, "notes": ["BoltzTraP2 interpolated the bands from 130 k-points that symmetry leaves distinct, and misses further points near the edges by about 1 meV.", "Each mass is that of one parabolic band with as many electrons and the same conductivity or Seebeck coefficient.", "While one sign of carrier conducts, the coefficient depends on how the relaxation time changes with energy, and not on its length. The second set of values has scattering in proportion to the density of states, which in doped crystals missed measurements by more, nearly always falling short, and sometimes had the wrong sign.", "Doping only moves the Fermi level in the static crystal's bands, which is crude at 10²¹ per cm³. Phonon drag and polarons are left out, and whether the crystal can be so doped or so heated isn't calculated.", "The remaining notes are on the crystal's structure and ground state.", "In a wide-gap oxide of Ti, V, Nb, Ta, Mo or W, the gap in r²SCAN is typically 0 to 15% below the measured edge of absorption, by our tests."], "caution": "Some of these results are doubtful; see the notes after them.", "structure": {"cell": {"a": 5.012, "c": 10.408}, "sites": [["Hf", "2a", 0, 0, 0], ["Hf", "4d", 0, 0.5, 0.25], ["Ti", "2b", 0, 0, 0.5], ["O", "8i", 0.208, 0.208, 0.1572], ["O", "8i", 0.2238, 0.2238, 0.4084]], "relaxed_in": "r²SCAN", "starting_structure": "an ordered model of a disordered alloy, made by putting other elements into a structure from the Materials Project or the Crystallography Open Database and relaxing it with the learned potential PET-OMat"}, "values": {"net_doping_per_cm3": [1e+18, 1e+19, 1e+20, 1e+21], "seebeck_coefficient_microvolt_per_K": {"300 K": [-688, -489, -291, -101], "600 K": [-758, -559, -362, -169], "900 K": [-804, -606, -408, -213]}, "seebeck_coefficient_with_scattering_by_density_of_states_microvolt_per_K": {"300 K": [-669, -471, -273, -77], "600 K": [-723, -525, -326, -127], "900 K": [-766, -567, -369, -172]}, "seebeck_coefficient_by_axis_microvolt_per_K": {"a": {"300 K": [-688, -489, -291, -101], "600 K": [-757, -558, -360, -168], "900 K": [-802, -603, -405, -210]}, "c": {"300 K": [-679, -483, -304, -387], "600 K": [-996, -798, -600, -395], "900 K": [-990, -792, -593, -387]}}, "conductivity_over_relaxation_time_1e18_per_ohm_m_s": {"300 K": [0.0084, 0.084, 0.83, 7.4], "600 K": [0.0062, 0.062, 0.61, 5.4], "900 K": [0.0044, 0.044, 0.43, 3.9]}, "conductivity_over_relaxation_time_by_axis_1e18_per_ohm_m_s": {"a": {"300 K": [0.013, 0.13, 1.2, 11], "600 K": [0.0092, 0.092, 0.91, 8.0], "900 K": [0.0065, 0.065, 0.64, 5.8]}, "c": {"300 K": [2.8e-05, 0.00028, 0.0025, 0.019], "600 K": [8e-05, 0.00081, 0.0082, 0.1], "900 K": [0.00016, 0.0016, 0.016, 0.18]}}, "fermi_level_above_the_conduction_band_bottom_eV": {"300 K": [-0.15, -0.1, -0.03, 0.06], "600 K": [-0.36, -0.24, -0.12, 0.02], "900 K": [-0.59, -0.41, -0.23, -0.04]}, "conductivity_mass_in_electron_masses": {"300 K": [3.4, 3.4, 3.4, 3.8], "600 K": [4.6, 4.6, 4.6, 5.2], "900 K": [6.4, 6.4, 6.5, 7.2]}, "seebeck_mass_in_electron_masses": {"300 K": [4.5, 4.5, 4.4, 3.7], "600 K": [3.9, 3.9, 3.8, 3.7], "900 K": [3.7, 3.7, 3.7, 3.6]}, "highest_power_factor_over_relaxation_time_1e10_W_per_m_K2_s": {"300 K": 9.6, "600 K": 16, "900 K": 18}, "doping_at_that_power_factor_per_cm3": {"300 K": 4e+20, "600 K": 9e+20, "900 K": 1e+21}, "seebeck_coefficient_at_that_power_factor_microvolt_per_K": {"300 K": -174, "600 K": -182, "900 K": -213}, "gap_of_these_bands_eV": 5.15}, "ground_state": {"method": "r²SCAN", "program": "dft", "energy_above_hull_meV_per_atom": 35, "magnetic_order": "none"}, "notes_on_the_results": {"notes": ["The bands are r²SCAN's, corrected by a fit to HSE06's own levels at 38 k-points. Near the edges the fit misses a point that is left out of it by about 3 meV, on average.", "The bands have a gap of 5.15 eV, against a gap of 3.87 eV in r²SCAN with spin–orbit coupling.", "Within 0.3 eV of their bottom, the conduction bands have minima at the zone-boundary point k = (0.5, 0.5, 0) (one valley), at the zone-boundary point k = (0, 0, 1) (one valley, 0.17 eV higher) and at Γ (one valley, 0.18 eV higher). Here k is in the reciprocal axes of the conventional cell. Valleys with a barrier of under 15 meV between them count as one.", "The values without an axis are for grains of all orientations side by side. It can conduct under 5% as well along c as it does at best, so the coefficient there is of little use.", "The highest power factor is sought among the dopings of 10¹⁷ to 10²¹ per cm³ that give the coefficient the carriers' own sign, and leave the Fermi level within 0.5 eV of the gap. At 900 K it is still rising at one of those limits."], "on_the_method": {"known_error": "In our only tests with gaps over 1 eV in r²SCAN, on three oxides and TiCoSb, whose gaps reach 2.2 eV, it fell short of all 14 measured coefficients, typically by a third."}}, "run_times": {"this_property": ["r²SCAN+SOC single point with band energies, 3 runs (12 atoms, 75 k-points): from 13 s (bands at 38 k-points) to 21 s (bands at 65 k-points) on 16 vCPUs (AMD EPYC), summing to 54 s.", "r²SCAN+SOC single point with band energies, 2 runs (12 atoms, 75 k-points): 14 s (bands at 8 k-points) and 21 s (bands at 3 k-points) on 4 vCPUs (AMD EPYC).", "Gaussian-process model of a hybrid's correction to the bands, 3 runs: 2 s each on 4 vCPUs (AMD EPYC), summing to 6 s.", "HSE06+SOC single point with band energies, 2 runs (12 atoms, 32 k-points, light settings): 2.0 min (bands at 12 k-points) and 2.8 min (bands at 18 k-points) on 16 vCPUs (AMD EPYC).", "BoltzTraP2, band interpolation and Boltzmann transport (12 atoms, 20 bands, 130 irreducible k-points): 11 s on 4 vCPUs (AMD EPYC).", "BoltzTraP2, band interpolation and search for valleys (12 atoms, 20 bands, 130 irreducible k-points): 3 s on 4 vCPUs (AMD EPYC).", "Together these used 95 vCPU-minutes."]}}